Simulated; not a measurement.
{"formula": "Sr2InSn2", "space_group": "P4/mnc", "property": "optical response and colour of a metal", "method": {"name": "r²SCAN", "program": "dft", "known_error": "In our tests on 21 metals, its reflectance near 633 nm missed the measured one by 4 percentage points in the median, but by 19 to 28 in copper, TiN and AuAl₂, and in an earlier test by 38 in VN."}, "notes": ["The spectrum is that of independent particles, without local fields or spin–orbit coupling. The free electrons' damping isn't calculated, but taken as 0.1 eV. The transitions between bands are smeared by 0.1 eV, and their lifetimes, which would smooth peaks and dips, are left out.", "A reflectance is a flat surface's at normal incidence, and the colour is that of its mirror reflection in daylight. They and ε are means over polarisations. The film is free-standing and has that mean ε, and the sunlight is AM1.5G. The sphere is far smaller than the wavelength, and a value for a range is a mean over photon energy. The dip is the lowest clear local minimum from 390 to 750 nm, and its place is only rough.", "The lowest plasmon is taken as the first energy at which ε₁ rises through zero with an ε₂ under 2, or under 5 if that zero is sharp. The strongest peak of energy loss can lie far higher. Over 8 eV ε₁ often grazes zero, so the plasmon can be many eV wide, and another zero could have counted. Its energy hasn't been tested against measurement."], "structure": {"cell": {"a": 7.98, "c": 10.137}, "sites": [["Sr", "8h", 0.1677, 0.3264, 0], ["In", "4e", 0, 0, 0.2122], ["Sn", "8g", 0.1307, 0.6307, 0.25]], "relaxed_in": "r²SCAN", "starting_structure": "a calculated one from the Alexandria database"}, "values": {"unscreened_plasma_energy_of_free_electrons_eV": 2.72, "least_unscreened_plasma_energy_over_polarisations_eV": 1.07, "polarisation_of_plasmon_and_onset": "across c", "lowest_plasmon_eV": 11.08, "interband_onset_eV": null, "reflectance_percent": {"450 nm": 52, "550 nm": 50, "633 nm": 53, "650 nm": 54}, "permittivity_at_633_nm": {"ε1": -2.7, "ε2": 18}, "dip_in_reflectance": {"wavelength_nm": 560, "reflectance_percent": 50}, "interband_ε2": {"0.5 eV": 39, "0.75 eV": 43, "1 eV": 31, "1.25 eV": 28, "1.5 eV": 23, "2 eV": 17, "3 eV": 10, "5 eV": 4.9}, "plasmonic_quality_−ε1/ε2_at_633_nm": 0.15, "colour_CIELAB": {"L*": 76, "a*": 2, "b*": -1, "C*": 2}, "sunlight_absorbed_by_an_opaque_piece_percent": 45, "daylight_through_a_10_nm_film_percent": 27, "width_of_hyperbolic_range_eV": 0.0, "absorption_of_a_small_sphere_in_water_um2_per_um3": {"400 to 700 nm": 16, "700 to 1350 nm": 5.9}, "mean_interband_ε2_from_800_to_2500_nm": 33}, "ground_state": {"method": "r²SCAN", "program": "dft", "energy_above_hull_meV_per_atom": 69, "magnetic_order": "none"}, "notes_on_the_results": {"notes": ["The free electrons' plasma energy is 2.72 eV (3.2 across c and 1.1 along c). The plasmon is given for light polarised across c, where the crystal conducts best. That polarisation's ε₁ first rises through zero at 0.51 eV, but with an ε₂ of 48 that is too damped to count as a plasmon. The lowest zero that is sharp, or has little loss, is the plasmon at 11.08 eV.", "Up to 8 eV, the mean ε₂ of the transitions between bands has a local peak of 45 at 0.6 eV. For light polarised across c, the ε₂ of the transitions between bands is already over 1 at 0.3 eV, the lowest energy that is looked at, so no onset is given. A clear window, in which it stays under 1 just above the plasmon, is looked for only where the plasmon lies under 5 eV.", "At 633 nm, by axis, ε is −4.8 + 21i across c and 1.5 + 11i along c. Depending on the polarisation, it reflects 59% across c and 41% along c, a contrast of 19 points by the unrounded values.", "The absorption of a small sphere of it in water has no strong, clear peak between 0.5 and 5 eV, but rises to 120 μm² per μm³ by 5 eV. The sphere's plasmon needs ε₁ near −3.5 and a small ε₂.", "From 1.22 eV to 4.61 eV, ε₁ is negative for one polarisation and positive for another, and that is the widest of several such stretches. But to count as hyperbolic it has to be larger in size than ε₂ in both, and no such range is 0.05 eV wide. Within that stretch it comes nearest at 3.13 eV, where ε is −8.6 + 11i across c and 5.9 + 7.5i along c.", "The remaining notes are on the crystal's structure and ground state.", "Another structure of this formula, one from Alexandria in space group C2/m, lies 26 meV per atom below the crystal."]}, "run_times": {"this_property": ["r²SCAN single point with independent-particle optics (20 atoms, 96 k-points, 48-point k-mesh for the optics, 336 bands, k·p interpolation between the k-points): 7.1 min on 4 vCPUs (Intel Xeon)."]}}